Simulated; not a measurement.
{"material": "amorphous Ga₄₄Zn₂₇Si₁₆Sn₁₃ oxide", "family": "amorphous oxide semiconductors", "design": {"base": "Ga", "second": "Sn", "second_percent": 13, "third": "Si", "third_percent": 16, "fourth": "Zn", "fourth_percent": 27}, "nominal_atomic_percent": {"Ga": 17.53, "O": 60.16, "Si": 6.37, "Sn": 5.18, "Zn": 10.76}, "method": "One cell of this glass, which learned potentials quenched from the melt and DFT then relaxed. One cell's values scatter about the glass's. Springs kept the hot anions from pairing. So fast a quench leaves more disorder than a real glass has, and the composition may really crystallise or unmix. VASP then calculated the cells in r²SCAN+rVV10 at one k-point, without spin. A cell counts as relaxed if no force is over 0.15 eV/Å. A learned potential proposes how the ions follow a strain or a field, and directions in which it slides are pinned. That can leave one cell's modulus a fifth too high. The moduli are Voigt's averages, an upper bound. Neighbours are counted within 1.32 times the cation's usual distance to its three nearest anions, and their means are over the cations. The mean bond length averages each kind of bond's median. The formation energy is from the elements' crystals and molecules, whose runs had their own cutoff and k-meshes, with no correction. The electrons' responses are plain r²SCAN's. The spectrum is of independent electrons on a finer mesh, with the empty bands raised by HSE06's shift. Tauc's line is fitted where α is 30,000 to 200,000 per cm, and no gap is given where it ends well below the cells' lowest transitions. The index is at 633 nm, from ε∞ in a finite field, with that spectrum's dispersion.", "check_against_measurements": {"summary": "Against measurements on dense films and bulk glasses of oxides and oxynitrides, this method's mean error, and its root-mean-square error in a change, were: density 1% low and 5% (45 cases); Young's modulus 18% low and 21% (29 cases); index 1% high and 3% (34 cases); dielectric constant κ 3% low and 37% (76 cases); Tauc gap 13% low and 23% (31 cases, and 1 with no value). Over amorphous materials of all sorts, they were 1% high and 2% for 50 bond lengths, and 1% high and 13% for 53 coordination numbers. No formation energy or thermal conductivity was compared.", "properties": {"density": {"bar": "met", "least_change_taken_as_resolved": "12%"}, "Young's modulus": {"bar": "missed, with an error in a change of 21% (23% among films), against a bar of 11% and 64% for predicting no change", "least_change_taken_as_resolved": "26%"}, "refractive index": {"bar": "missed, with an error in a change of 4.1% among films, against a bar of 3.5% and 19% for predicting no change", "least_change_taken_as_resolved": "7%"}, "dielectric constant κ": {"bar": "missed, with an error in a change of 37% (45% among films), against a bar of 15% and 90% for predicting no change", "least_change_taken_as_resolved": "57%"}, "mean bond length": {"bar": "missed, with an error in a change of 2.7% among films, against a bar of 2% and 22% for predicting no change", "least_change_taken_as_resolved": "4%"}, "mean coordination number": {"bar": "missed, with an error in a change of 13% (15% among films), against a bar of 10% and 69% for predicting no change", "least_change_taken_as_resolved": "17%"}}}, "atoms_in_the_cell": {"Ga": 18, "O": 60, "Si": 6, "Sn": 5, "Zn": 11}, "density_g_per_cm3": 4.857, "youngs_modulus_gpa": 95.764, "mean_coordination": 4.575, "mean_bond_length_angstrom": 1.91, "formation_energy_ev_per_atom": -2.019, "static_dielectric_constant": 10.656, "refractive_index": 1.842, "bulk_modulus_gpa": 93.555, "shear_modulus_gpa": 36.018, "electronic_dielectric_constant": 3.292, "hse06_gap_between_levels_at_gamma_ev": 3.438, "failures": [], "structure_from_the_learned_potential": {"cubic_cell_side_angstrom": 10.85, "positions_angstrom": {"Ga": [[6.092, 0.584, 10.116], [0.624, 5.423, 7.832], [3.347, 4.371, 6.16], [2.715, 0.899, 5.42], [6.361, 5.616, 7.067], [8.711, 7.103, 8.711], [0.994, 6.893, 1.889], [10.797, 8.316, 6.675], [3.713, 2.537, 0.011], [9.115, 10.407, 8.684], [1.322, 0.675, 10.36], [6.814, 5.413, 10.427], [3.104, 7.332, 7.072], [8.744, 4.573, 5.421], [6.461, 2.754, 1.645], [1.581, 8.933, 4.43], [6.795, 8.091, 4.995], [3.616, 10.276, 8.529]], "O": [[5.565, 6.729, 10.692], [5.355, 1.751, 0.537], [4.149, 8.605, 7.849], [3.461, 2.699, 5.335], [10.183, 6.829, 7.596], [10.815, 4.482, 9.183], [9.932, 3.15, 5.284], [1.273, 3.775, 3.836], [6.797, 6.278, 5.302], [8.633, 1.019, 7.475], [3.947, 4.36, 10.365], [3.666, 3.633, 7.894], [10.55, 8.335, 4.829], [6.543, 2.111, 6.23], [0.982, 1.663, 5.773], [2.458, 1.148, 3.53], [8.611, 5.683, 10.0], [7.908, 0.372, 10.08], [6.446, 4.492, 1.088], [8.641, 3.042, 9.828], [4.628, 5.551, 3.013], [4.959, 10.025, 9.899], [9.381, 10.326, 1.505], [3.202, 9.952, 4.702], [7.844, 3.967, 3.952], [7.15, 9.344, 6.288], [0.531, 10.311, 3.653], [0.314, 2.22, 0.096], [5.641, 0.065, 4.261], [1.835, 5.364, 1.469], [3.189, 6.148, 5.664], [6.156, 4.37, 8.91], [1.249, 4.303, 6.447], [4.551, 6.053, 8.068], [1.944, 6.587, 8.367], [8.248, 8.231, 3.818], [2.766, 2.847, 1.526], [8.117, 2.006, 1.81], [5.303, 4.42, 5.992], [4.349, 9.793, 2.189], [5.128, 8.3, 4.215], [2.951, 1.313, 9.774], [0.0, 1.8, 2.587], [10.476, 0.029, 9.91], [9.625, 6.042, 4.988], [2.113, 7.728, 3.158], [7.008, 7.022, 8.108], [0.634, 7.844, 0.354], [9.985, 4.342, 0.958], [7.999, 4.428, 7.104], [5.469, 2.9, 3.188], [8.786, 0.571, 4.594], [1.65, 0.029, 1.264], [1.737, 8.464, 6.299], [5.9, 1.712, 8.679], [2.287, 9.716, 9.75], [10.142, 7.041, 2.527], [8.939, 8.705, 9.502], [10.2, 9.925, 7.204], [3.52, 0.543, 7.075]], "Si": [[9.627, 4.332, 10.235], [1.176, 0.624, 2.706], [0.716, 3.246, 5.259], [9.595, 7.28, 3.993], [4.492, 4.634, 8.858], [4.575, 9.798, 3.754]], "Sn": [[5.987, 4.616, 4.117], [9.361, 1.216, 0.441], [7.55, 2.657, 8.059], [0.892, 3.606, 1.699], [7.066, 0.328, 5.633]], "Zn": [[3.449, 9.965, 0.607], [9.343, 9.975, 3.363], [3.664, 6.895, 3.918], [4.544, 5.51, 1.103], [1.651, 7.905, 9.675], [10.001, 9.003, 0.314], [3.551, 2.74, 3.304], [10.154, 0.723, 6.121], [4.708, 2.08, 7.086], [8.999, 2.299, 3.543], [5.419, 7.852, 9.11]]}}, "structure_relaxed_by_dft": {"cubic_cell_side_angstrom": 10.811, "positions_angstrom": {"Ga": [[6.078, 0.545, 10.092], [0.603, 5.39, 7.788], [3.325, 4.367, 6.114], [2.711, 0.896, 5.374], [6.324, 5.614, 7.046], [8.655, 7.054, 8.715], [1.036, 6.884, 1.86], [10.745, 8.285, 6.662], [3.727, 2.496, 10.792], [9.066, 10.366, 8.651], [1.332, 0.661, 10.283], [6.684, 5.41, 10.486], [3.102, 7.311, 7.048], [8.697, 4.574, 5.418], [6.457, 2.719, 1.654], [1.577, 8.898, 4.425], [6.804, 8.068, 4.992], [3.608, 10.254, 8.484]], "O": [[5.37, 6.68, 10.691], [5.343, 1.707, 0.554], [4.161, 8.593, 7.794], [3.434, 2.701, 5.276], [10.118, 6.793, 7.575], [10.732, 4.492, 9.164], [9.88, 3.13, 5.281], [1.224, 3.806, 3.783], [6.82, 6.247, 5.282], [8.594, 1.048, 7.464], [3.881, 4.312, 10.294], [3.632, 3.605, 7.839], [10.522, 8.308, 4.808], [6.529, 2.148, 6.209], [0.981, 1.657, 5.713], [2.474, 1.136, 3.481], [8.511, 5.665, 10.033], [7.892, 0.363, 10.054], [6.377, 4.464, 1.167], [8.608, 3.028, 9.854], [4.529, 5.45, 3.016], [4.947, 9.936, 9.882], [9.397, 10.306, 1.51], [3.206, 9.908, 4.677], [7.84, 3.985, 3.911], [7.169, 9.328, 6.286], [0.536, 10.279, 3.641], [0.362, 2.235, 0.08], [5.65, 0.057, 4.253], [1.961, 5.376, 1.404], [3.143, 6.141, 5.624], [6.114, 4.342, 8.912], [1.238, 4.283, 6.406], [4.522, 6.024, 8.009], [1.942, 6.531, 8.331], [8.235, 8.189, 3.782], [2.799, 2.848, 1.508], [8.126, 1.998, 1.806], [5.28, 4.419, 5.947], [4.367, 9.75, 2.172], [5.131, 8.256, 4.21], [2.977, 1.273, 9.691], [0.02, 1.8, 2.557], [10.442, 0.046, 9.853], [9.639, 6.01, 4.979], [2.133, 7.718, 3.127], [6.945, 7.015, 8.118], [0.631, 7.798, 0.322], [10.007, 4.375, 0.991], [7.976, 4.433, 7.12], [5.513, 2.808, 3.235], [8.757, 0.584, 4.583], [1.663, 0.019, 1.235], [1.734, 8.456, 6.303], [5.867, 1.676, 8.652], [2.263, 9.675, 9.686], [10.145, 6.991, 2.507], [8.902, 8.667, 9.488], [10.157, 9.904, 7.176], [3.532, 0.543, 7.015]], "Si": [[9.565, 4.347, 10.243], [1.18, 0.612, 2.677], [0.703, 3.241, 5.213], [9.585, 7.24, 3.972], [4.454, 4.607, 8.806], [4.582, 9.756, 3.742]], "Sn": [[5.968, 4.591, 4.064], [9.36, 1.229, 0.434], [7.505, 2.672, 8.072], [0.938, 3.597, 1.683], [7.052, 0.356, 5.633]], "Zn": [[3.441, 9.923, 0.602], [9.304, 9.945, 3.363], [3.677, 6.879, 3.904], [4.159, 5.484, 1.106], [1.634, 7.877, 9.594], [9.969, 8.969, 0.322], [3.61, 2.69, 3.268], [10.118, 0.743, 6.109], [4.696, 2.091, 7.026], [8.991, 2.312, 3.535], [5.367, 7.859, 9.139]]}}, "run_times": ["melt and quench on the learned potential PET-MAD-S 1.6 (with VASP's single points, to correct its pressure), 6 runs (100 to 103 atoms): 2,108 to 3,982 s each on 16 vCPUs (AMD EPYC, Intel Xeon).", "r²SCAN+rVV10 relaxation in VASP, 6 runs (100 to 103 atoms): 628 to 2,764 s each on 16 vCPUs (AMD EPYC, Intel Xeon).", "r²SCAN response to a field in VASP, 4 runs (100 to 103 atoms): 1,580 to 3,477 s each on 16 vCPUs (AMD EPYC, Intel Xeon).", "r²SCAN+rVV10 force constants in VASP, 4 runs (100 to 103 atoms): 1,153 to 1,559 s each on 16 vCPUs (Intel Xeon).", "r²SCAN+rVV10 elastic constants in VASP, 6 runs (100 to 103 atoms): 2,111 to 3,110 s each on 16 vCPUs (AMD EPYC, Intel Xeon).", "HSE06 levels in VASP, 4 runs (100 to 103 atoms): 311 to 396 s each on 16 vCPUs (AMD EPYC, Intel Xeon).", "r²SCAN optical spectrum in VASP, 4 runs (100 to 103 atoms): 1,312 to 1,924 s each on 16 vCPUs (AMD EPYC, Intel Xeon).", "r²SCAN response to a field in VASP (again, by damped steps, as the Born charges had missed their sum rule) (103 atoms): 1,944 s on 16 vCPUs (Intel Xeon)."]}